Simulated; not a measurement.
{"formula": "W2FeB2", "space_group": "Immm", "property": "magnetic ground state among collinear orders", "method": {"name": "r²SCAN", "program": "dft", "known_error": "On metals of V to Ni other than oxides and halides in our tests, it told rightly whether a magnet has a net moment or is an antiferromagnet in 82 of 96, made strong magnets' net moments 14% too large on average, and gave moments to 13 of 22 that have no magnetic order. Its competing phases and elements may have used one too. Put on one zero, their energies agreed within 0.13 meV per atom in nine of ten, but about one magnetic run in fifty ended in another state."}, "notes": ["The moments are spins alone, and a site's is that within a sphere whose radius is about 0.4 of its atom's shortest bond.", "The values with spin–orbit coupling rest on a further run, with no atom moved and the spins started along c. All the others leave it out.", "A real form can lie above another if it is made at high pressure or temperature. DFT can also misrank two forms, as r²SCAN puts rutile above anatase, and hcp Co above bcc.", "r²SCAN puts the magnetic metals Cr, Fe and Co too low in energy beside many of their compounds, so one that has been made can seem unstable, most of all where that element is among its competing phases.", "r²SCAN can give a metal moments that are too large, or that the real one lacks, and can choose the wrong order."], "caution": "Some of these results are doubtful; see the notes after them.", "structure": {"cell": {"a": 3.12, "b": 4.64, "c": 7.143}, "sites": [["W", "4i", 0, 0, 0.2967], ["Fe", "2b", 0, 0.5, 0.5], ["B", "4g", 0, 0.3027, 0]], "relaxed_in": "r²SCAN", "starting_structure": "a calculated one from the Materials Project"}, "values": {"magnetic_order": "antiferromagnetic", "kind_of_order_is_decided_in_this_method": false, "net_moment_μB_per_formula_unit": 0.0, "site_moments_μB": {"W": [0.05, -0.05], "Fe": [1.61, -1.61]}, "with_spin_orbit": {"sizes_of_spin_moments_μB": {"Fe": 1.62}}, "without_it_on_the_same_k_points": {"sizes_of_spin_moments_μB": {"Fe": 1.62}}, "list_of_orders": [{"order": "parallel spins", "energy_meV_per_magnetic_atom": 0}, {"order": "the ground state's order (spins opposed in none of the Fe–Fe pairs at 3.12 Å, half at 4.54 Å and all at 4.63 Å)", "energy_meV_per_magnetic_atom": 2.6}, {"order": "spins opposed in none of the Fe–Fe pairs at 3.12 Å, half at 4.54 Å and none at 4.63 Å", "energy_meV_per_magnetic_atom": 11.5}, {"order": "spins opposed in none of the Fe–Fe pairs at 3.12 Å, all at 4.54 Å and none at 4.63 Å", "energy_meV_per_magnetic_atom": 16.9}, {"order": "spins opposed in all of the Fe–Fe pairs at 3.12 Å, half at 4.54 Å and all at 4.63 Å", "energy_meV_per_magnetic_atom": 50}]}, "ground_state": {"method": "r²SCAN", "program": "dft", "energy_above_hull_meV_per_atom": 16}, "notes_on_the_results": {"notes": ["By their coarse meshes of k-points, the list's energies can be several meV off.", "The crystal lies 16 meV per atom above another structure of this formula, one from the Materials Project in space group P4/mbm.", "The magnetic order is undecided, since the lowest states are too close to rank with confidence. One of them has a net moment of 1.6 μB per formula unit, and the values are for another. Spins are parallel out to 3.12 Å, and opposed in half of the Fe–Fe pairs at 4.54 Å and in all at 4.64 Å. The spins form alternating (011) layers, 3.9 Å apart.", "This is the lowest state found from 13 collinear starts. The list's distances and energies, per Fe, are from rougher runs with fewer k-points, on the structure relaxed from parallel spins. With the two compared states relaxed and with the full k-points, this state lies 2.0 meV per Fe below parallel spins. The list leaves out further states, from +29 up.", "In its magnetic order, a distortion strains the crystal by up to 0.3%, which is averaged out in the structure that is given."]}}